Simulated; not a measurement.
{"formula": "CaSc2Se4", "space_group": "Cmcm", "property": "band gap", "method": {"name": "HSE06, without phonons or spin–orbit coupling, but for the values that name the coupling", "program": "dft", "known_error": "In our tests on 150 semiconductors to which it gave 1 to 4 eV, HSE06 missed the measured gap by 0.3 eV on average, and was up to about 1 eV too narrow in ionic ones."}, "notes": ["HSE06's band edges were sought on its k-mesh, at points where the ground state's bands lie at or near their edges, and where its own levels pointed to a narrower gap. So a place that symmetry doesn't fix is usually taken from those bands, and is only rough.", "In our tests on 16 gaps under 4 eV, HSE06 with the coupling was 0.2 eV narrower than measured on average, and it can be 1 eV narrower in an ionic crystal.", "Coordinates of k are in the reciprocal axes of the conventional cell."], "caution": "The crystal's structure or ground state is in some doubt; see the notes after the results.", "structure": {"cell": {"a": 3.895, "b": 12.786, "c": 13.386}, "sites": [["Ca", "4c", 0, 0.1127, 0.25], ["Sc", "8f", 0, 0.3657, 0.0688], ["Se", "4a", 0, 0, 0], ["Se", "4c", 0, 0.4468, 0.25], ["Se", "8f", 0, 0.2714, 0.6144]], "relaxed_in": "r²SCAN", "starting_structure": "a calculated one from the Alexandria database"}, "values": {"band_gap_eV": 1.32, "gap_type": "indirect", "valence_top_at": "Γ", "conduction_bottom_at": "zone-boundary point k = (0, 1, 0)", "least_direct_gap_eV": 1.86, "least_direct_gap_at": "near k = (0, 0.56, 0)", "band_gap_with_spin_orbit_eV": 1.24}, "ground_state": {"method": "r²SCAN", "program": "dft", "energy_above_hull_meV_per_atom": 26, "band_gap_eV": 0.84, "magnetic_order": "none"}, "notes_on_the_results": {"notes": ["The gap with spin–orbit coupling is HSE06's, less the 0.08 eV that the coupling takes from the gap in r²SCAN on this structure.", "The remaining notes are on the crystal's structure and ground state.", "Another structure of this formula, one built by analogy with a form of CaSc₂S₄, in space group Pnma, lies 12 meV per atom below the crystal."]}, "run_times": {"this_property": ["HSE06 single point with band energies (14 atoms, 54 k-points, bands at 3 k-points): 28 s on 16 vCPUs (AMD EPYC).", "r²SCAN+SOC single point with band energies (14 atoms, 48 k-points, with a search for the band edges over many further k-points): 17 s on 16 vCPUs (AMD EPYC).", "Together these used 12 vCPU-minutes.", "Of these, the runs added for a study of the band edges with spin–orbit coupling (methods run: r²SCAN+SOC) used 4.5 vCPU-minutes.", "A calculation may also rest on runs that weren't added for it."]}}